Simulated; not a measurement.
{"formula": "Li3ScPu2Te6", "space_group": "C2/m", "property": "Bader charges", "method": {"name": "r²SCAN+rVV10, with Bader's analysis of the density", "program": "our DFT code", "known_error": "In our tests on over 100 crystals, our DFT code's and VASP's mean charges of an element differed by 0.01 e in the median, and by about 0.3 e at most, in perchlorates, where our DFT code's match a calculation with all the electrons."}, "notes": ["A Bader charge is not an oxidation state: in a salt it's usually smaller, and in an alloy it also counts how the atoms share the space.", "Our own script averages the atoms' charges, and gives any maximum of the density on a bond between two like atoms of a non-metal or metalloid to those atoms.", "The values leave out spin–orbit coupling.", "The remaining notes are on the crystal's structure and ground state.", "A partly filled 5f shell has several states in r²SCAN, and a calculation can end in one that is up to 0.1 eV per atom above the lowest, with another gap and another ranking of the magnetic orders.", "With moments on an open 5f shell, the gap in r²SCAN+rVV10 was typically one to two thirds of HSE06's in our tests, both without spin–orbit coupling, which may narrow them.", "With spin–orbit coupling a gap in r²SCAN+rVV10 is usually too narrow, so it needn't be nearer the real one than the gap without.", "r²SCAN+rVV10 can choose the wrong magnetic order, or give one to a crystal that really has none."], "caution": "The crystal's structure or ground state is in some doubt; see the notes after the results.", "values": {"mean_charges_e": {"Li": 0.9, "Sc": 1.71, "Pu": 1.59, "Te": -1.27}, "mean_basin_volumes_Å3": {"Li": 4.3, "Sc": 12.1, "Pu": 22.8, "Te": 45.0}}, "structure": {"cell": {"a": 7.485, "b": 13.116, "c": 7.389, "beta": 110.19}, "sites": [["Li", "2a", 0, 0, 0], ["Li", "4g", 0, 0.3315, 0], ["Sc", "2d", 0, 0.5, 0.5], ["Pu", "4h", 0, 0.1667, 0.5], ["Te", "4i", 0.2675, 0, 0.7521], ["Te", "8j", 0.2432, 0.3418, 0.7541]], "relaxed_in": "r²SCAN+rVV10", "starting_structure": "a calculated one from the Alexandria database"}, "ground_state": {"method": "r²SCAN+rVV10", "program": "our DFT code", "energy_above_hull_meV_per_atom": 17, "magnetic_order": "antiferromagnetic"}, "notes_on_the_results": {"notes": ["The remaining notes are on the crystal's structure and ground state.", "The ground state's moments on plutonium are the spins alone, without the orbital moments that spin–orbit coupling brings. The real moments on plutonium, and their order, may be quite different, or they may vanish.", "The ground state's band edges weren't searched for again with spin–orbit coupling, so its gap with that may be too wide."]}, "run_times": {"this_property": ["Our DFT code, r²SCAN+rVV10 single point with Bader charges (24 atoms, 75 k-points, spin-polarised): 3.5 min on 16 vCPUs (Intel Xeon)."]}}